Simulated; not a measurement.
{"formula": "Ba3GaS4Cl", "space_group": "Pnma", "property": "large polarons", "method": {"name": "r²SCAN+rVV10, by Fröhlich's model and Feynman's solution of it, from the band masses, the Born charges and the vibrations at Γ, with the response to a field in r²SCAN", "program": "dft", "known_error": "In our tests on six simple semiconductors and halides, the electrons' coupling lay within 20% of the value that follows from measurements in five (listed by Devreese, arXiv:cond-mat/0004497) and was half of it in CuCl (whose measured phonon we took from memory), and holes, edges of d or f bands and compounds of Pb, Bi or Po weren't tested."}, "notes": ["Masses are in electron masses, at the polar phonons' energy from each band edge, and α is the Fröhlich coupling. The model leaves out short-range forces, which can trap a carrier whatever its α.", "Here k is in the reciprocal vectors of the cell that is given.", "The remaining notes are on the crystal's structure and ground state.", "The gap in r²SCAN+rVV10 is typically 20 to 30% too narrow, by our tests."], "values": {"electron_frohlich_coupling": 2.61, "electron_polaron_binding_meV": 74, "electron_polaron_mass_m_e": 1.1, "hole_frohlich_coupling": 3.66, "hole_polaron_binding_meV": 106, "hole_polaron_mass_m_e": 3.3, "mean_longitudinal_polar_phonon_meV": 27}, "structure": {"cell": {"a": 12.261, "b": 9.573, "c": 8.411}, "sites": [["Ba", "4c", 0.0186, 0.25, 0.0865], ["Ba", "8d", 0.1676, 0.0195, 0.5833], ["Ga", "4c", 0.3934, 0.25, 0.8104], ["S", "4c", 0.2119, 0.25, 0.8621], ["S", "4c", 0.4932, 0.25, 0.0366], ["S", "8d", 0.0736, 0.5478, 0.1873], ["Cl", "4c", 0.2685, 0.25, 0.3316]], "relaxed_in": "r²SCAN+rVV10", "starting_structure": "a measured one from the Crystallography Open Database"}, "ground_state": {"method": "r²SCAN+rVV10", "program": "dft", "energy_above_hull_meV_per_atom": 0, "magnetic_order": "none"}, "notes_on_the_results": {"notes": ["ε∞ is 4.50 and ε₀ is 12.7, and 1/ε∞ − 1/ε₀, as a mean over directions, is 0.143. The longitudinal polar modes that screen most lie between 17 and 50 meV.", "Electrons, at Γ: the conductivity mass is 0.66, and α uses ⟨√m⟩² = 0.64. Summed over the polar modes, α is 2.61, and with a mean phonon of 27 meV the length √(ħ/2mω) is 14.7 Å. The polaron is bound by 74.0 meV, and its mass is 1.1.", "Holes, at Γ: the conductivity mass is 1.2, and α uses ⟨√m⟩² = 1.3. Summed over the polar modes, α is 3.66, and with a mean phonon of 27 meV the length √(ħ/2mω) is 10.5 Å. The polaron is bound by 106 meV, and its mass is 3.3. With the band's anisotropy, the coupling adds to the polaron's mass, to first order, as α = 4.44 would in a round band. By direction and band, the masses run from about 0.48 to 2.9 or more, so one mass stands for them only roughly. The band is no ellipsoid, and by a rough estimate its warping could change the polaron's mass by a tenth to a fifth. Another valley at the zone-boundary point k = (0.5, 0, 0.5), 0.06 eV further from the gap, is left out.", "Each band within 0.12 eV of an edge is calculated out to 0.4 Å⁻¹ from it, and interpolated smoothly between the calculated directions. The conductivity mass is from the carriers' mean squared speed in those bands, by Boltzmann's weights. Their kT is set to two fifths of the phonons' energy, so that a parabolic band's current would be carried at that energy.", "For the coupling and the range of masses, a band is taken as a parabola in each direction, which understates α and the polaron's mass where it flattens further out. Where it doesn't reach the phonons' energy, the parabola is fitted where it comes nearest to that, and is rough. In the coupling, a split-off band counts by its Boltzmann factor at 300 K, or is left out if it's over 0.04 eV away and flat in some direction. A polaron's mass is the conductivity mass times the factor that Feynman's whole solution gives for the ellipsoid that best fits its band."]}, "run_times": {"this_property": ["r²SCAN+rVV10 finite-difference Γ-point phonons with their ground state (36 atoms, 12 k-points): 3.2 min on 16 vCPUs (AMD EPYC).", "r²SCAN DFPT permittivity and Born charges with their ground state (36 atoms, 12 k-points, further k-points of its own for the field's response): 44 s on 16 vCPUs (AMD EPYC).", "r²SCAN+rVV10 single point with band energies, 4 runs (36 atoms, 12 k-points): from 18 s (bands at 11 k-points) to 71 s (bands at 56 k-points) on 16 vCPUs (Intel Xeon), summing to 2.6 min.", "Together these used 1.7 vCPU-hours."]}}